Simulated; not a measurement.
{"step": "SiClOCH3* → CH3O* + SiCl*", "face": "TaSi₂(10-12)", "about": "Part of a network of reactions for the thermal atomic layer deposition of TaSi2 on itself. The slab was cut from the crystal at rev-vdW-DF2's lattice (a = 4.800, c = 6.586 Å), and is 7.6 Å thick, with its lowest 52% of atoms held and Si outermost. In rev-vdW-DF2 it had the lowest surface energy of 24 endings of 6 low-index faces that aren't polar, each in its smallest cell, at chemical potentials midway between those of the film's equilibria with its two neighbouring solids. In rev-vdW-DF2's tests of this slab with Cl, CO and an adatom, a finer k-mesh than the energies' moved an energy of adsorption by up to 0.009 eV (0.6%), a wider cell (where the site was the same) by 0.01 eV (0.7%), and more held layers by 0.06 eV (3.8%), where the percentages are of those energies' mean size.", "method": "Plane-wave PAW DFT in our DFT code. rev-vdW-DF2 made the structures and vibrations, from starts that learned potentials proposed, and r²SCAN+rVV10, optB88-vdW and RPBE are single points on those structures. optB88-vdW is close kin to rev-vdW-DF2, so their agreement shows little, and RPBE has no dispersion, so it binds large fragments too weakly. A star marks what is adsorbed. Each fragment is alone in its cell on a clean face, where a film that grows is crowded and rough. Energies are electronic, with no zero-point energy unless they say so. The slab is Ta27Si60, with its lowest 45 atoms held, in a cell of 1.53 nm² by 25 Å, with a dipole correction. Its k-mesh is 2×2 shifted for structures and 3×3 shifted for energies, which are extrapolated from a Gaussian smearing of 0.2 eV. Each energy had a search for lower electronic states. rev-vdW-DF2's also tested for a magnet, and the other methods have spin only where it found one. Wavenumbers are with the slab held still, so by the reduced mass the stretch of a bond to one of its atoms is too low, by up to about half where that atom is much the lighter. Reactants and products are each at their lowest found, and apart, from runs that aren't among those timed here. Atoms count as bonded within 1.22 times the sum of their covalent radii plus 0.1 Å, and hollows of different stacking aren't told apart.", "search": "The learned potential PET-MAD began 18 scans and 40 guesses with the bonds half made, and refined the lowest, which it also tried at 24 other places. Another learned potential climbed from 32 copies of the lowest tops. DFT tried 3 of the lowest paths, and a lower one may exist. Moves between sites and conformers are taken to be faster than the step. One calculator jumped between all these structures, which is the likely cause of any warning on its trajectory's energy.", "known_errors": ["Against 15 barriers of small molecules on Ru, Rh, Ir and NiAl, derived from measurements (three are those of functionals that match molecular beams, one of them RPBE), the mean absolute error was 0.41 eV (46% of the mean size) in rev-vdW-DF2, 0.50 (55%) in r²SCAN+rVV10, 0.35 (39%) in optB88-vdW and 0.16 (18%) in RPBE. On average rev-vdW-DF2 put the 7 from the gas 0.56 eV (77%) too low, the 5 splittings on the surface 0.29 eV (31%) too low and the 3 recombinations 0.28 eV (22%) too high. In rev-vdW-DF2, 29 differences between them of over 0.2 eV (0.87 on average) were 58% off, and 86% had the right sign. So rev-vdW-DF2 missed our pass mark (0.2 eV and 25%, with differences under 50% off and 85% right in sign). RPBE met it. Trends between faces are barely tested. No measured case had a halogen, a precursor or a large ligand, or was on Mo or a silicide.", "A random 162 steps were searched again on PET-MAD alone, about three times as hard and from another seed. In rev-vdW-DF2 its top was over 0.1 eV lower (about 14% of a typical barrier) in 24, and that much higher in 11. Only 10 of the lower ones were converged saddles that lead to the products, and those were at most 0.5 eV lower.", "As a test of the program alone, VASP made r²SCAN+rVV10 single points on the same structures for 1099 steps of smaller fragments without spin. Its barriers differed from our DFT code's by a mean 0.004 eV (0.6% of their mean size), and by at most 0.03."], "outcome": "The top is a saddle that was converged on DFT's forces, with a negative curvature along its mode. DFT relaxations from its two sides gave the structures before and after it. Those could stop at 0.05 eV/Å, so either may be a shelf and no true minimum.", "top_above_the_reactants_eV": {"rev-vdW-DF2": 0.07, "r²SCAN+rVV10": 0.07, "optB88-vdW": 0.05, "RPBE": 0.01, "range": "0.06 eV, of values near zero (0.02 eV without RPBE)"}, "reaction_energy_eV": {"rev-vdW-DF2": -0.47, "r²SCAN+rVV10": -0.56, "optB88-vdW": -0.46, "RPBE": -0.52, "range": "0.10 eV, 20% of their mean size (0.10 eV without RPBE)", "signs": "agree"}, "rates": {"about": "By transition-state theory, at kT/h over the highest in free energy of the top and the two sides, with no tunnelling, diffusion or count of equivalent paths. Where two fragments meet, a constant is per site, and is to be multiplied by both coverages. The adsorbate's atoms vibrate harmonically on a rigid slab, with imaginary modes and those under 50 cm⁻¹ raised to that, which understates the entropy of what is loosely bound.", "°C": [200, 300, 400], "forward": {"rev-vdW-DF2_zero_point_change_to_the_top_eV": -0.02, "rev-vdW-DF2_prefactor_over_the_top_at_300_°C_per_s": "6.4e+12", "log10_rate_constant_per_s": {"rev-vdW-DF2": [12.3, 12.4, 12.5], "r²SCAN+rVV10": [12.2, 12.3, 12.4], "optB88-vdW": [12.4, 12.5, 12.6], "RPBE": [12.9, 12.9, 12.9], "range": [0.7, 0.6, 0.5], "range_without_RPBE": [0.2, 0.2, 0.2]}}, "backward": {"rev-vdW-DF2_zero_point_change_to_the_top_eV": -0.02, "rev-vdW-DF2_prefactor_over_the_top_at_300_°C_per_s": "4.0e+12", "log10_rate_constant_per_s": {"rev-vdW-DF2": [7.1, 8.1, 8.7], "r²SCAN+rVV10": [6.0, 7.2, 8.0], "optB88-vdW": [7.3, 8.2, 8.9], "RPBE": [7.1, 8.1, 8.8], "range": [1.3, 1.0, 0.9], "range_without_RPBE": [1.3, 1.0, 0.9]}}}, "in_rev-vdW-DF2": {"apart": {"SiClOCH3*": "O to 1 Si; Si to 2 Si and 2 Ta", "CH3O*": "O to 1 Si and 1 Ta", "SiCl*": "Si to 2 Si and 2 Ta"}, "along_the_path": {"before": {"eV_against_the_top_on_the_structures_mesh": -0.06, "parting_O5–Si6_Å": 1.89, "bonded": "O to 1 Si; Si to 2 Si and 2 Ta"}, "top": {"eV_against_the_top_on_the_structures_mesh": 0.0, "parting_O5–Si6_Å": 2.29, "bonded": "O to 1 Si; Si to 2 Si and 2 Ta"}, "after": {"eV_against_the_top_on_the_structures_mesh": -0.11, "parting_O5–Si6_Å": 3.08, "bonded": "O to 1 Si; Si to 1 Si and 2 Ta"}}, "at_the_top": {"bonds_to_the_slab_Å": {"O5–Si(s)": [1.73], "Si6–Si(s)": [2.5, 2.92], "Si6–Ta(s)": [2.52, 2.68]}, "own_bonds_Å": {"C1–H2": 1.1, "C1–H3": 1.1, "C1–H4": 1.1, "C1–O5": 1.44, "Si6–Cl7": 2.09}, "bader_charge_e": -0.9, "bader_charges_e": {"C1": 0.45, "H2": 0.02, "H3": 0.04, "H4": 0.03, "O5": -1.34, "Si6": 0.64, "Cl7": -0.73}, "work_function_eV": {"clean": 4.94, "with_it": 4.82}, "d_band_centre_of_the_bonded_atoms_when_clean_eV": 0.59, "largest_move_of_a_slab_atom_Å": 0.08, "wavenumbers_cm-1": "102i 60 82 106 107 142 183 191 234 264 488 534 959 1123 1142 1406 1424 1437 2924 2995 3039", "structure_Å": "C1 0.00 0.00 2.22; H2 -0.93 0.59 2.18; H3 0.10 -0.47 3.21; H4 0.86 0.66 2.03; O5 -0.04 -1.05 1.24; Si6 -1.69 -2.49 0.57; Cl7 -2.38 -2.44 2.54; Si(s) 0.59 -0.93 -0.37; Ta(s) -3.31 -2.24 -1.55; Ta(s) -0.24 -3.47 -1.24; Si(s) -2.66 -4.60 -0.33"}}, "run_times": ["a search for a fragment's poses with the learned potential PET-MAD (94 atoms): 503 s on 16 vCPUs (AMD EPYC).", "a search for a step's saddles with the learned potential PET-MAD (94 atoms): 858 s on 16 vCPUs (Intel Xeon).", "rev-vdW-DF2 search for a saddle and its ends in our DFT code, with the learned potential PET-MAD choosing the steps (94 atoms): 3,623 s on 16 vCPUs (Intel Xeon).", "rev-vdW-DF2 relaxation of a slab in our DFT code (87 atoms): 36 s on 16 vCPUs (AMD EPYC).", "rev-vdW-DF2 single point on a slab in our DFT code, with a search for lower electronic states, 3 runs (87 to 94 atoms): 24 to 328 s each on 16 vCPUs (AMD EPYC).", "r²SCAN+rVV10 single point on a slab in our DFT code, with a search for lower electronic states, 2 runs (87 to 94 atoms): 135 to 357 s each on 16 vCPUs (AMD EPYC, Intel Xeon).", "optB88-vdW single point on a slab in our DFT code, with a search for lower electronic states, 2 runs (87 to 94 atoms): 43 to 96 s each on 16 vCPUs (AMD EPYC).", "RPBE single point on a slab in our DFT code, with a search for lower electronic states, 2 runs (87 to 94 atoms): 48 to 94 s each on 16 vCPUs (AMD EPYC).", "searches for saddles and their ends with a learned potential, and not DFT (94 atoms): 9 s on one shared H100.", "rev-vdW-DF2 force constants of an adsorbate by finite differences in our DFT code, 2 runs (94 atoms): 562 to 1,233 s each on 16 vCPUs (Intel Xeon)."]}